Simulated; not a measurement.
{"formula": "CrNbS5", "space_group": "P2_1/m", "property": "Bader charges", "method": {"name": "r²SCAN+rVV10, with Bader's analysis of the density", "program": "our DFT code", "known_error": "In our tests on over 100 crystals, our DFT code's and VASP's mean charges of an element differed by 0.01 e in the median, and by about 0.3 e at most, in perchlorates, where our DFT code's match a calculation with all the electrons."}, "notes": ["Sites are numbered by element in the order of the structure's list, and are given only where an element's atoms differ by 0.05 e or more.", "A Bader charge is not an oxidation state: in a salt it's usually smaller, and in an alloy it also counts how the atoms share the space.", "Our own script averages the atoms' charges, and gives any maximum of the density on a bond between two like atoms of a non-metal or metalloid to those atoms.", "Electrons between the atoms, as in an electride, count as an atom's unless the density has a maximum there.", "The remaining notes are on the crystal's structure and ground state.", "Without a U, r²SCAN+rVV10 can turn an insulating sulfide or selenide with moments into a metal, as r²SCAN did GaV₄S₈ in our tests, though most such metals had no gap in HSE06 either.", "r²SCAN+rVV10 can give a metal moments that are too large, or that the real one lacks, and can choose the wrong order."], "caution": "The crystal's structure or ground state is in some doubt; see the notes after the results.", "structure": {"cell": {"a": 8.683, "b": 3.394, "c": 9.926, "beta": 116.26}, "sites": [["Cr", "2e", 0.0752, 0.25, 0.3981], ["Nb", "2e", 0.7699, 0.25, 0.86], ["S", "2e", 0.0153, 0.25, 0.1344], ["S", "2e", 0.1365, 0.25, 0.6499], ["S", "2e", 0.3421, 0.25, 0.0162], ["S", "2e", 0.4699, 0.25, 0.2478], ["S", "2e", 0.7242, 0.25, 0.5868]], "relaxed_in": "r²SCAN+rVV10", "starting_structure": "a calculated one from the Alexandria database"}, "values": {"mean_charges_e": {"Cr": 1.4, "Nb": 1.89, "S": -0.66}, "charges_of_unlike_sites_e": {"S1": -0.92, "S2": -0.83, "S3": -0.38, "S4": -0.32, "S5": -0.82}, "mean_basin_volumes_Å3": {"Cr": 9.3, "Nb": 11.6, "S": 22.1}}, "ground_state": {"method": "r²SCAN+rVV10", "program": "our DFT code", "energy_above_hull_meV_per_atom": 4, "magnetic_order": "ferromagnetic", "kind_of_order_is_decided_in_this_method": false}, "notes_on_the_results": {"notes": ["The remaining notes are on the crystal's structure and ground state.", "The magnetic order is undecided, since the lowest states are too close to rank with confidence."]}, "run_times": {"this_property": ["Our DFT code, r²SCAN+rVV10 single point with Bader charges (14 atoms, 384 k-points, spin-polarised): 54 s on 16 vCPUs (AMD EPYC)."]}}